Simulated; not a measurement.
{"formula": "Na4Rh3VS8", "space_group": "R-3m", "property": "magnetic ordering temperature, exchange couplings and magnons", "method": {"name": "r²SCAN fit to collinear orders' energies, with a classical Monte Carlo", "program": "The DFT code and UppASD 6.0.2", "known_error": "On insulators in our tests, it came within a quarter of the measured ordering temperature for 8 of 17, and was mostly too high."}, "notes": ["These values belong to the calculated collinear order, which may well not be the real one, and another order would have others.", "The couplings are from the energies of collinear orders, with the relaxed crystal held. 6 runs were made, in cells of up to 32 atoms. The k-meshes have 32 to 36 points.", "The model leaves out anisotropy, which can hold a collinear order against a small gain.", "The Curie–Weiss temperature is much rougher than an ordering temperature, and can have the wrong sign where couplings compete.", "A coupling's neighbours are the number of such pairs that an atom of its first site has, on average.", "With the same couplings, quantum spins S would have mean-field and Curie–Weiss temperatures (S + 1)/S times as large as these classical ones.", "The remaining notes are on the crystal's structure and ground state.", "r²SCAN can choose the wrong magnetic order, or give one to a crystal that really has none."], "caution": "Some of these results are doubtful; see the notes after them.", "values": {"neel_temperature_K": null, "mean_field_temperature_K": null, "curie_weiss_temperature_K": -25, "model_keeps_the_order": false, "magnon_bandwidth_meV": null, "mean_spins_with_what_they_induce_μB": {"V": 2.0}, "chief_couplings": [{"pair": "V–V", "distance_Å": 7.2, "neighbours": 6, "spins": "67% opposed", "J_meV": -1.07}]}, "structure": {"cell": {"a": 7.204, "c": 18.997}, "sites": [["Na", "3a", 0, 0, 0], ["Na", "9e", 0.5, 0, 0], ["Rh", "9d", 0.5, 0, 0.5], ["V", "3b", 0, 0, 0.5], ["S", "6c", 0, 0, 0.2294], ["S", "18h", 0.1641, 0.8359, 0.1007]], "relaxed_in": "r²SCAN", "starting_structure": "a calculated one from the Alexandria database"}, "ground_state": {"method": "r²SCAN", "program": "dft", "energy_above_hull_meV_per_atom": 21, "magnetic_order": "antiferromagnetic"}, "notes_on_the_results": {"notes": ["They are fitted to E = −Σ J e·e over pairs of unit vectors, so a positive J favours parallel spins. There are 2 couplings, out to 7.6 Å, which take in those of longer bonds. Of the couplings, 1 is too small to tell from none, and taken as none. The fit misses the energies by 0.11 meV per spin, where those energies span 4.4 meV per spin. So large a misfit could hide weak couplings that matter, so the results are rough.", "All of one atom's couplings add up to: V +2.15 meV. In such a sum each counts as positive where it favours this order. In the model, parallel spins lie 4.3 meV per spin above this order, with the structure held.", "Cooled in UppASD, the model ends in a spiral or canted state, 0.54 meV per spin below this order. That gain is 33.3% of the cooled state's energy. In that state the V–V pairs at 7.20 Å that are parallel in this order have a mean cosine of −0.50, and the V–V pairs at 7.20 Å that are opposed in this order have a mean cosine of −0.50.", "In a classical Monte Carlo (UppASD) the cooled state orders at 3.8 K, against 12 K in mean field. Since that state isn't the collinear order that was calculated, neither of its temperatures is given as a value. In one direction its order has next to no stiffness, since its layers or chains are hardly coupled or since couplings cancel, and a lone layer or chain of such spins never quite orders. So the Monte Carlo's figure is only an estimate: the temperature at which the order spreads across the finite sample that was simulated, or across one of its layers. Whether and where the real crystal orders would depend on its anisotropy and on quantum fluctuations, which are left out.", "The remaining notes are on the crystal's structure and ground state.", "Without a U, the gap in r²SCAN of a compound with moments on an open d shell can be several times too narrow."]}, "run_times": {"this_property": ["r²SCAN single point, 6 runs (32 atoms, spin-polarised): from 10 s (32 k-points) to 36 s (36 k-points) on 16 vCPUs, summing to 2.4 min.", "UppASD, classical Heisenberg Monte Carlo temperature scan with the model's ground state (2 spins and 6 couplings per cell, supercells of some thousands of spins): 66 s on 16 vCPUs (AMD EPYC).", "Together these used 57 vCPU-minutes."]}}